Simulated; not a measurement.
{"formula": "ZnCrO4", "space_group": "P2_1/c", "property": "electric field gradients and quadrupole couplings", "method": {"name": "r²SCAN", "program": "dft", "known_error": "In our tests on 74 crystals, 83 quadrupole couplings of various elements lay typically 10% from the measured ones, and within 25% four times in five, though small ones can be far off."}, "notes": ["The gradients are for atoms at rest. Vzz is the tensor's principal value of largest size. A coupling is the size of eQVzz/h, for the isotope's tabulated quadrupole moment Q (Stone, IAEA, INDC(NDS)-0833, 2021). A site's number counts its element's sites in the structure's order.", "The remaining notes are on the crystal's structure and ground state.", "The gap in r²SCAN is typically 20 to 30% too narrow, by our tests."], "caution": "Some of these results are doubtful; see the notes after them.", "values": {"sites": {"Zn": {"Vzz_1e21_V_per_m2": 3.21, "asymmetry": 0.18, "Vzz_axis": "at 46° to its shortest bond (to O)", "isotope": "67Zn", "quadrupole_coupling_size_MHz": 9.46, "highest_NQR_line_MHz": 2.82}, "Cr": {"Vzz_1e21_V_per_m2": 2.39, "asymmetry": 0.89, "isotope": "53Cr", "quadrupole_coupling_size_MHz": 8.67, "highest_NQR_line_MHz": 4.87}, "O1": {"Vzz_1e21_V_per_m2": -4.53, "asymmetry": 0.94, "isotope": "17O", "quadrupole_coupling_size_MHz": 2.8, "highest_NQR_line_MHz": 0.749}, "O2": {"Vzz_1e21_V_per_m2": 5.28, "asymmetry": 0.45, "isotope": "17O", "quadrupole_coupling_size_MHz": 3.27, "highest_NQR_line_MHz": 0.945}, "O3": {"Vzz_1e21_V_per_m2": 5.21, "asymmetry": 0.5, "isotope": "17O", "quadrupole_coupling_size_MHz": 3.22, "highest_NQR_line_MHz": 0.926}, "O4": {"Vzz_1e21_V_per_m2": 5.37, "asymmetry": 0.54, "isotope": "17O", "quadrupole_coupling_size_MHz": 3.33, "highest_NQR_line_MHz": 0.95}}}, "structure": {"cell": {"a": 5.138, "b": 8.171, "c": 8.073, "beta": 115.4}, "sites": [["Zn", "4e", 0.0924, 0.0385, 0.3368], ["Cr", "4e", 0.3485, 0.7001, 0.5825], ["O", "4e", 0.1378, 0.6326, 0.0316], ["O", "4e", 0.2272, 0.5806, 0.4043], ["O", "4e", 0.3325, 0.6056, 0.756], ["O", "4e", 0.3205, 0.2586, 0.8635]], "relaxed_in": "r²SCAN", "starting_structure": "a calculated one from the Alexandria database"}, "ground_state": {"method": "r²SCAN", "program": "dft", "energy_above_hull_meV_per_atom": 27, "magnetic_order": "none"}, "notes_on_the_results": {"notes": ["Where the asymmetry is near 1, Vzz's sign and axis say little.", "The remaining notes are on the crystal's structure and ground state.", "The crystal's relaxation moved far from the starting structure.", "The crystal lies 27 meV per atom above another structure of this formula, one from the Materials Project in space group Cmcm."]}, "run_times": {"this_property": ["r²SCAN single point with electric field gradients (24 atoms, 144 k-points): 15 s on 16 vCPUs (AMD EPYC)."]}}